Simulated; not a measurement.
{"series": "W adatoms on faces of Ru", "what_changes": "the face", "about": "These values are gathered from the members' own records, and the series may have further members that aren't given here. A pair of members is compared in the methods that have both. The methods disagree on it if two put it in opposite orders, each by more than any stated margin, and it's otherwise too close to tell if one is within that margin. Signs are counted likewise. A percentage is null where the mean size is within the margin. Agreement between methods doesn't show that they're right.", "quantities": [{"quantity": "barrier for hopping, in the easiest direction, in eV", "methods_and_checks": ["Plane-wave PAW in the DFT code. Sites and paths were searched on a learned potential that was corrected to each member's first method, and were converged in every semilocal one, while any hybrid's values are single points. A barrier for hopping is the highest saddle on the lowest route that was found from the adatom's lowest site to a copy of it, less that site's energy. On flat faces, mostly of metals, r²SCAN+rVV10's barriers have a median error of 26% against 87 measurements, which misses our mark of 20%."], "members": [{"member": "Ru(0001)", "r²SCAN+rVV10": 0.652, "PBEsol": 0.64, "RPBE": 0.61}, {"member": "Ru(10-10)", "note": "Its own record lists a doubt.", "PBEsol": 0.452, "r²SCAN+rVV10": 0.517, "RPBE": 0.453}], "agreement": {"margin": 0.02, "all methods": {"on_each_member's_sign": {"agree": 2, "disagree": 0}, "on_each_pair's_order": {"agree": 1, "disagree": 0}}, "PBEsol against r²SCAN+rVV10": {"on_each_member's_sign": {"agree": 2, "disagree": 0}, "on_each_pair's_order": {"agree": 1, "disagree": 0}, "mean_difference": -0.0385, "mean_absolute_difference_as_percent_of_the_mean_size": 6.6, "mean_absolute_difference_in_changes_between_members_as_percent_of_their_mean_size": 39.3}, "RPBE against r²SCAN+rVV10": {"on_each_member's_sign": {"agree": 2, "disagree": 0}, "on_each_pair's_order": {"agree": 1, "disagree": 0}, "mean_difference": -0.053, "mean_absolute_difference_as_percent_of_the_mean_size": 9.1, "mean_absolute_difference_in_changes_between_members_as_percent_of_their_mean_size": 16.3}}}, {"quantity": "adsorption energy, in eV", "methods_and_checks": ["Plane-wave PAW in the DFT code. Sites and paths were searched on a learned potential that was corrected to each member's first method, and were converged in every semilocal one, while any hybrid's values are single points. An adsorption energy is from the clean slab and the free atom, and is negative where the atom binds. Against 26 measured adsorption energies of metal atoms, nearly all on metals, r²SCAN+rVV10's median error is 26% (0.53 eV; always guessing the measured median gives 15%), and it binds too strongly in 21. That misses our mark of 10%."], "members": [{"member": "Ru(0001)", "r²SCAN+rVV10": -6.839, "PBEsol": -7.658, "RPBE": -6.315}, {"member": "Ru(10-10)", "note": "Its own record lists a doubt.", "PBEsol": -7.9, "r²SCAN+rVV10": -6.993, "RPBE": -6.444}], "agreement": {"margin": 0.02, "all methods": {"on_each_member's_sign": {"agree": 2, "disagree": 0}, "on_each_pair's_order": {"agree": 1, "disagree": 0}}, "PBEsol against r²SCAN+rVV10": {"on_each_member's_sign": {"agree": 2, "disagree": 0}, "on_each_pair's_order": {"agree": 1, "disagree": 0}, "mean_difference": -0.863, "mean_absolute_difference_as_percent_of_the_mean_size": 12.5, "mean_absolute_difference_in_changes_between_members_as_percent_of_their_mean_size": 57.1}, "RPBE against r²SCAN+rVV10": {"on_each_member's_sign": {"agree": 2, "disagree": 0}, "on_each_pair's_order": {"agree": 1, "disagree": 0}, "mean_difference": 0.537, "mean_absolute_difference_as_percent_of_the_mean_size": 7.8, "mean_absolute_difference_in_changes_between_members_as_percent_of_their_mean_size": 16.2}}}]}